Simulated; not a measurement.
{"formula": "CdZn4S5", "space_group": "P3m1", "property": "point defect", "of": {"defect": "Zn vacancy", "site": ["Zn", "1b", "1/3", "2/3", 0.1027]}, "method": {"name": "r²SCAN supercell at one k-point, searched from several starting structures in PBEsol, corrected for its size, and set against HSE06's band edges", "program": "VASP 6.6.1, with our DFT code for the band edges and the permittivity, and pydefect 0.10.1 for the correction", "known_error": "This sort of defect wasn't checked systematically, but donors' levels deeper than 0.1 eV were 0.4 eV from measured ones on average, and anion vacancies' 0.6 eV, and localised holes were up to 0.8 eV too deep; formation energies were 0.5 eV off for Schottky and Frenkel pairs, nearly all in halides, and a like calculation of neutral oxygen vacancies was 0.8 eV off."}, "notes": ["At a charge of 0 or above, the vacancy's holes can bond the anions around it in many ways. So further starting structures brought those anions together, or moved one towards the empty site. The most promising new structures, if any, were also relaxed in r²SCAN, and count where it finds them clearly lower. A still lower one isn't ruled out.", "The remaining notes are on the crystal's structure and ground state.", "The gap in r²SCAN is typically 20 to 30% too narrow, by our tests."], "caution": "Some of these results are doubtful; see the notes after them.", "structure": {"cell": {"a": 3.864, "c": 31.972}, "sites": [["Cd", "1a", 0, 0, 0], ["Cd", "1a", 0, 0, 0.2094], ["Zn", "1a", 0, 0, 0.4092], ["Zn", "1a", 0, 0, 0.6029], ["Zn", "1a", 0, 0, 0.7966], ["Zn", "1b", "1/3", "2/3", 0.1027], ["Zn", "1b", "1/3", "2/3", 0.3123], ["Zn", "1b", "1/3", "2/3", 0.506], ["Zn", "1b", "1/3", "2/3", 0.6998], ["Zn", "1b", "1/3", "2/3", 0.8932], ["S", "1a", 0, 0, 0.0791], ["S", "1a", 0, 0, 0.2885], ["S", "1a", 0, 0, 0.4822], ["S", "1a", 0, 0, 0.676], ["S", "1a", 0, 0, 0.8697], ["S", "1b", "1/3", "2/3", 0.1754], ["S", "1b", "1/3", "2/3", 0.3854], ["S", "1b", "1/3", "2/3", 0.5791], ["S", "1b", "1/3", "2/3", 0.7728], ["S", "1b", "1/3", "2/3", 0.9659]], "relaxed_in": "r²SCAN", "starting_structure": "a calculated one from the Materials Project"}, "values": {"host_band_gap_eV": 2.56, "stable_charges": [2, -1, -2], "further_charges_may_be_stable": true, "transition_levels": [{"charges": "+2/-1", "above_valence_band_eV": null, "below_conduction_band_eV": null}, {"charges": "-1/-2", "above_valence_band_eV": 0.97, "below_conduction_band_eV": 1.59, "kind": "hole localised at the defect"}], "formation_energy_with_fermi_level_at_valence_band_top_eV": {"+2": 2.01, "+1": 2.75, "0": 2.55, "-1": 2.65, "-2": 3.62}, "formation_energy_with_fermi_level_in_mid_gap_eV": 1.06, "growth_for_these_energies": {"favours_the_defect": "most", "chemical_potentials_from_elements_at_0_K_eV": {"Zn": -1.96}, "in_equilibrium_with": ["the phases into which the crystal would decompose, in its place", "elemental S", "solid ZnS from the Materials Project"]}, "opposite_growth": {"chemical_potentials_from_elements_at_0_K_eV": {"Zn": -0.34}, "in_equilibrium_with": ["the phases into which the crystal would decompose, in its place", "elemental Cd", "solid CdS from the Materials Project", "solid ZnS from the Materials Project"], "adds_to_formation_energy_eV": 1.62}, "unpaired_electrons": {"+2": 0, "-1": 1, "-2": 0}}, "ground_state": {"method": "r²SCAN", "program": "our DFT code", "energy_above_hull_meV_per_atom": 23, "magnetic_order": "none"}, "notes_on_the_results": {"notes": ["Charges from +2 to −2 were calculated, in a supercell of 180 atoms whose images lie 11.6 Å apart. There, at one mean-value k-point, away from Γ, VASP relaxed 27 defect structures with PBEsol, and then, with r²SCAN, the best at each charge that the defect held. A relaxation stops, often at its first step in the second functional, once it is predicted to gain under 4 meV more in the first or 8 meV in the second, and that gain is counted. One that runs out of steps may have up to 50 meV left. The size correction (after Kumagai and Oba) uses a static permittivity of 8.5 to 8.8 by axis. Of three sites it is on the one that is lowest at a charge of −2, by 0.11 and 0.21 eV in PBEsol. Its other charges were started only there, and on another site its levels may differ. Of the eight sites that Zn has, only three were calculated.", "Aligned by the mean electrostatic potential, HSE06's valence-band top lies 0.41 eV below r²SCAN's, and its conduction-band bottom 0.21 eV above r²SCAN's, whose gap is 1.95 eV with the supercell's settings. Unless it is said below, a deep level stays put while those edges move, so its depth changes by that edge's shift.", "The level (+2/−1) isn't settled, since if the localised hole comes out too deep, it comes out too near the valence band. The crossing (+2/−2) doesn't depend on that, and lies 0.40 eV above the valence-band top. At the level (−1/−2) the hole is localised on a single S (one with 1 Cd and 2 Zn neighbours). Its energy is taken from the orbital that it empties, in the distorted cell with that orbital filled, since r²SCAN would spread it out, and moves with the valence-band top from r²SCAN to HSE06. In our tests holes that spread this far over their neighbours came out 0.2 to 0.3 eV too deep in a cell of the usual size.", "At a charge of −2, its 4 nearest S (at first 2.32 to 2.36 Å away) move about 0.05 Å inwards. At a charge of +2, one S atom nearby moves 2.1 Å, into the empty site, and then has 2 S at 2.06 to 2.10 Å. At a charge of −1 the defect has the localised hole. 53% of its orbital is on one S, with 13% in all on two more S nearby. The first S's 2 bonds to Zn, of 2.27 Å, lengthen by 0.08 Å, and its bond to Cd, of 2.45 Å, lengthens by 0.07 Å. The S moves 0.26 Å relative to those neighbours.", "At a charge of 0 it or the atoms near it can rearrange, but the best such structure that was found misses being stable by 0.11 eV where it comes nearest: its 4 nearest S (at first 2.32 to 2.36 Å away) move by up to 0.1 Å outwards and 0.5 Å inwards, and two S have formed a bond of 2.11 Å.", "These energies put the crystal 23 meV per atom above its competing phases of other formulas, which is within the functional's error, so it is taken as level with them, which narrows the chemical potentials' range or fixes them.", "The following capture's numbers are only for information, and aren't settled, since the carrier is loosely trapped, and in GaN such a one's emission came out 0.8 eV too low. At a charge of −1 the defect can capture an electron from the conduction-band bottom, which frees 1.59 eV. The atoms then move, by 3.5 amu^½ Å in mass-weighted distance, and give 0.37 eV to phonons, so the emission peaks at 1.22 eV. Of that relaxation, 0.05 eV is the correction for the cell's size, mostly for the ions' polarisation beyond it. The motion and its forces are only those within the cell. By the forces that set off that motion, the phonons' mean energy is 28 meV, and so the Huang–Rhys factor is 13. That makes the band 0.24 eV wide at half its height in the cold, and 0.34 eV at 300 K. The two states' parabolas cross 1.0 eV up, which is the classical barrier to capture without light. Any error in HSE06's gap passes into these energies.", "With the Fermi level at the valence-band top, Cd on Zn's site and a distant vacancy of Cd together cost 0.6 eV less, so there this vacancy may turn into such a pair.", "These numbers aren't settled, and are only for information. Counted from the valence-band top, the runs put the level (+2/−1) at 0.21 eV.", "With the Fermi level less than 0.75 eV below the conduction-band bottom its energy is below zero, so it would form until it had pushed the Fermi level back.", "Only the nearest neighbours are listed, so longer bonds may be left out. HSE06 often makes so wide a gap too narrow, by a few tenths of an eV or, in the widest, by over 2 eV, so levels may lie further from one edge or both than is given, and one just inside the true gap may be missed. The edges' error also passes into the formation energies of charged states, and of those with a shallow or localised carrier."]}, "run_times": {"this_property": ["Our DFT code, r²SCAN single point (20 atoms, 36 k-points): 11 s on 4 vCPUs (Intel Xeon 6975P-C).", "Our DFT code, HSE06 single point (20 atoms, 36 k-points): 73 s on 16 vCPUs (AMD EPYC).", "Our DFT code, r²SCAN single point with band energies (20 atoms, 64 k-points, bands at 4 k-points): 19 s on 4 vCPUs (AMD EPYC).", "Our DFT code, r²SCAN DFPT Γ-point phonons, permittivity and Born charges with their ground state (20 atoms, 49 k-points, further k-points of its own for the field's response): 2.2 min on 16 vCPUs (AMD EPYC).", "pydefect, finite-size charge corrections, 33 runs: 2 to 28 s each on 4 vCPUs, summing to 3.1 min.", "Its runs, timed or not, include those on the perfect crystal, and any on an element, but not those behind its hull of competing phases."]}}